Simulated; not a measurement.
{"formula": "ThNI", "space_group": "P4/nmm", "property": "point defect", "of": {"defect": "S on N's site"}, "method": {"name": "HSE06 supercell at one k-point, with the atoms held where r²SCAN+rVV10 left them after a search in PBEsol, and corrected for its size", "program": "VASP 6.6.1, with our DFT code for the band gap and the permittivities, and pydefect 0.10.1 for the correction", "known_error": "Twenty donors' levels were 0.13 eV from measured ones on average, but the eight deeper than 0.1 eV were 0.3 off and the worst 1.2."}, "notes": ["Charges from +1 to −1 were calculated, in a supercell of 48 atoms whose images lie 11.6 Å apart. There, at one k-point, VASP relaxed six defect structures with PBEsol, and then, with r²SCAN+rVV10, the best at each charge that the defect held. A relaxation stops, often at its first step in the second functional, once it is predicted to gain under 4 meV more in the first or 8 meV in the second, and that gain is counted. One that runs out of steps may have up to 50 meV left. The size correction (after Kumagai and Oba) uses a static permittivity of 7 to 22 by axis.", "A DX centre isn't ruled out, since the search has missed that deep state of charge −1 in other such donors. Only the nearest neighbours are listed, so longer bonds may be left out.", "The remaining notes are on the crystal's structure and ground state.", "The gap in r²SCAN+rVV10 is typically 20 to 30% too narrow, by our tests.", "With spin–orbit coupling a gap in r²SCAN+rVV10 is usually too narrow, so it needn't be nearer the real one than the gap without."], "caution": "Some of these results are doubtful; see the notes after them.", "values": {"host_band_gap_eV": 3.71, "stable_charges": [1, 0], "transition_levels": [{"charges": "+1/0", "above_valence_band_eV": 3.67, "below_conduction_band_eV": 0.04, "kind": "shallow donor"}]}, "structure": {"origin_choice": 2, "cell": {"a": 4.108, "c": 9.267}, "sites": [["Th", "2c", 0.25, 0.25, 0.1227], ["N", "2a", 0.75, 0.25, 0], ["I", "2c", 0.25, 0.25, 0.6643]], "relaxed_in": "r²SCAN+rVV10", "starting_structure": "a calculated one from the Materials Project"}, "ground_state": {"method": "r²SCAN+rVV10", "program": "our DFT code", "energy_above_hull_meV_per_atom": 0, "magnetic_order": "none"}, "notes_on_the_results": {"notes": ["VASP then ran HSE06 on two of the defect's structures and on the perfect cell, with the atoms held. Those are the states that were stable in r²SCAN or might become so, and the hybrid hasn't tested any other charge. The valence-band top is the perfect cell's highest level, moved by r²SCAN's step from its k-point to the true top, and the gap of 3.7 eV is HSE06's by our DFT code. These values leave out spin–orbit coupling, which narrows the ground state's gap by 0.24 eV.", "As the Fermi level rises through the gap, the defect's charge goes from +1 to 0. (+1/0) is shallow: no deeper state of its electron was found, and a hydrogen-like model with a calculated band mass of 0.73 free-electron masses binds it by roughly 0.045 eV. No negative state was found to be stable in the gap.", "Counting from the valence-band top, the study from r²SCAN+rVV10's energies, in the same gap, has (+1/0) shallow, about 0.045 eV from its own band's edge by a hydrogen-like model.", "At a charge of +1, it has 4 Th at 2.60 Å and 4 N at 2.92 Å, where N had 4 Th at 2.35 Å and 4 N at 2.90 Å.", "In HSE06 some of the charge is in a band at a charge of 0, so that state is left out.", "Much of the conduction-band bottom lies on Th, whose 5f levels r²SCAN+rVV10 misplaces, so the defect's levels are less sure than usual.", "These further numbers aren't settled. A state at a charge of 0 isn't counted, since some of the charge is in a band. If it is counted, then by HSE06's own states, at +1 and 0, (+1/0) lies 0.04 eV below the conduction-band bottom. The energy of so spread an electron depends on the cell. At its one k-point, the perfect crystal's lowest empty level lies 0.35 eV above the conduction-band bottom, and the electron gains up to 0.10 eV by exchange with itself.", "A shallow level's depth isn't the hybrid's own, since the model takes its mass and permittivity from the study in r²SCAN. HSE06 often makes so wide a gap too narrow, by a few tenths of an eV or, in the widest, by over 2 eV, so levels may lie further from one edge or both than is given, and one just inside the true gap may be missed."]}, "run_times": {"this_property": ["Our DFT code, r²SCAN single point, 2 runs (6 atoms): 3 s (64 k-points) and 8 s (256 k-points) on 4 vCPUs (Intel Xeon).", "Our DFT code, r²SCAN single point with band energies, 3 runs (6 atoms): from 4 s (64 k-points, bands at 10 k-points) to 9 s (64 k-points, bands at 55 k-points) on 4 vCPUs (Intel Xeon), summing to 18 s.", "Our DFT code, HSE06 single point with band energies (6 atoms, 36 k-points, bands at 2 k-points): 18 s on 16 vCPUs (Intel Xeon).", "Our DFT code, r²SCAN DFPT Γ-point phonons, permittivity and Born charges with their ground state (6 atoms, 64 k-points, 64-point k-mesh for the field's response in a reduced basis): 2.0 min on 4 vCPUs (Intel Xeon).", "pydefect, finite-size charge corrections, 7 runs: 2 to 3 s each on 4 vCPUs (AMD EPYC), summing to 15 s.", "Its runs, timed or not, include those on the perfect crystal, and the semilocal search for the defect's structures."]}}